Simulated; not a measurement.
{"formula": "CeYSbI2", "space_group": "P3m1", "property": "band gap", "method": {"name": "HSE06, without phonons or spin–orbit coupling", "program": "dft", "known_error": "In our tests HSE06 left no gap in two magnets that are measured to have one of about 1 eV or more."}, "notes": ["The calculation keeps the crystal's symmetry, so it could miss a gap that needs orbitals or charges to order, or atoms to pair.", "The remaining notes are on the crystal's structure and ground state.", "r²SCAN leaves the 4f electron of trivalent Ce at the Fermi level, which can make an insulator a metal. A partly filled 4f shell has several states in r²SCAN, and a calculation can end in one that is up to 0.1 eV per atom above the lowest.", "Without a U, r²SCAN+rVV10 can turn an insulating oxide or halide with moments into a metal.", "r²SCAN+rVV10 can give a metal moments that are too large, or that the real one lacks, and can choose the wrong order."], "caution": "Some of these results are doubtful; see the notes after them.", "structure": {"cell": {"a": 4.4, "c": 10.845}, "sites": [["Ce", "1a", 0, 0, 0], ["Y", "1b", "1/3", "2/3", 0.3212], ["Sb", "1c", "2/3", "1/3", 0.1699], ["I", "1a", 0, 0, 0.497], ["I", "1b", "1/3", "2/3", 0.8117]], "relaxed_in": "r²SCAN+rVV10", "starting_structure": "a calculated one from the Open Quantum Materials Database"}, "values": {"band_gap_eV": 0.0}, "ground_state": {"method": "r²SCAN+rVV10", "program": "dft", "energy_above_hull_meV_per_atom": 2, "band_gap_eV": 0.0, "band_gap_with_spin_orbit_eV": 0.0, "magnetic_order": "antiferromagnetic", "kind_of_order_is_decided_in_this_method": false}, "notes_on_the_results": {"notes": ["HSE06's state is the lower of two that were found with the d or f orbitals filled differently, by 2 meV per atom.", "The remaining notes are on the crystal's structure and ground state.", "The magnetic order is undecided, since the lowest states are too close to rank with confidence.", "Spin–orbit coupling takes the ground state's density of states at the Fermi level from 0.46 to 0.34 per eV per atom."]}, "run_times": {"this_property": ["HSE06 single point with band energies (10 atoms, 36 k-points, bands at 10 k-points, spin-polarised): 89 min on 16 vCPUs (Intel Xeon).", "HSE06 single point with band energies (10 atoms, 36 k-points, bands at 10 k-points, spin-polarised): 45 min on 32 vCPUs (AMD EPYC).", "PBEsol+U single point, 2 runs (10 atoms, 8 k-points, spin-polarised): 14 to 46 s each on 4 vCPUs (AMD EPYC).", "PBEsol+U search for the lowest filling of the orbitals (10 atoms, 8 k-points, spin-polarised, light settings): 43 s on 4 vCPUs (AMD EPYC).", "Together these used 48 vCPU-hours."]}}